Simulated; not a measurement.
{"formula": "Fr5USe5", "space_group": "C2/m", "property": "magnetic ground state among collinear orders", "method": {"name": "r²SCAN+rVV10", "program": "dft", "known_error": "On compounds of Ce, Yb and the actinides in our tests, it told rightly whether a magnet has a net moment or is an antiferromagnet in 29 of 41, and gave moments to 30 of 43 that have no magnetic order."}, "notes": ["The moments are spins alone, and a site's is that within a sphere whose radius is about 0.4 of its atom's shortest bond.", "A label such as Se2 counts that element's sites, in the structure's order.", "The values with spin–orbit coupling rest on a further run, with no atom moved and the spins started along c. All the others leave it out. A small change in an actinide's spin doesn't show that the coupling matters little.", "Nearly all the compounds of Fr from which the hull is built are copies of like elements' compounds, so a missing competing phase is likelier than usual.", "A partly filled 5f shell has several states in r²SCAN, and a calculation can end in one that is up to 0.1 eV per atom above the lowest, with another gap and another ranking of the magnetic orders.", "The moments on uranium are the spins alone, without the orbital moment, which opposes the spin and is usually as large or larger. The real moments on uranium, and their order, may be quite different, or they may vanish.", "r²SCAN puts the filled 5f levels of uranium too high and the empty ones too low, so the real gap may be much wider than r²SCAN's.", "With spin–orbit coupling a gap in r²SCAN+rVV10 is usually too narrow, so it needn't be nearer the real one than the gap without."], "caution": "Some of these results are doubtful; see the notes after them.", "structure": {"cell": {"a": 17.427, "b": 6.079, "c": 9.674, "beta": 117.18}, "sites": [["Fr", "2a", 0, 0, 0], ["Fr", "4i", 0.2841, 0, 0.2289], ["Fr", "4i", 0.3611, 0, 0.7197], ["U", "2c", 0, 0, 0.5], ["Se", "2d", 0, 0.5, 0.5], ["Se", "4i", 0.1371, 0, 0.433], ["Se", "4i", 0.1205, 0, 0.8052]], "relaxed_in": "r²SCAN+rVV10", "starting_structure": "a guess, made by putting other elements into another crystal's structure, with its cell estimated from like compounds, by learned potentials and a fit to DFT's volumes"}, "values": {"magnetic_order": "antiferromagnetic", "kind_of_order_is_decided_in_this_method": true, "net_moment_μB_per_formula_unit": 0.0, "site_moments_μB": {"U": [1.39, -1.39], "Se2": [0.06, -0.06], "Se3": [0.07, -0.07]}, "with_spin_orbit": {"sizes_of_spin_moments_μB": {"U": 1.26}}, "without_it_on_the_same_k_points": {"sizes_of_spin_moments_μB": {"U": 1.39}}, "list_of_orders": [{"order": "the ground state's order (spins opposed in all of the U–U pairs at 6.08 Å, half at 9.23 Å and all at 9.67 Å)", "energy_meV_per_magnetic_atom": -281}, {"order": "spins opposed in all of the U–U pairs at 6.08 Å, half at 9.23 Å and none at 9.67 Å", "energy_meV_per_magnetic_atom": -6.9}, {"order": "spins opposed in none of the U–U pairs at 6.08 Å, all at 9.23 Å and none at 9.67 Å", "energy_meV_per_magnetic_atom": -0.9}, {"order": "spins opposed in none of the U–U pairs at 6.08 Å, none at 9.23 Å and all at 9.67 Å", "energy_meV_per_magnetic_atom": -0.6}, {"order": "parallel spins", "energy_meV_per_magnetic_atom": 0}]}, "ground_state": {"method": "r²SCAN+rVV10", "program": "dft", "energy_above_hull_meV_per_atom": 37}, "notes_on_the_results": {"notes": ["By their coarse meshes of k-points, the list's energies can be several meV off.", "The crystal's relaxation moved far from the starting structure.", "Spins are opposed in all of the U–U pairs at 6.08 Å. The spins form alternating (1 1 −1) layers, 5.1 Å apart. The pairs that Se bridges at over 140° are U–Se–U at 6.08 Å (180°), all opposed. With its spins parallel, the net moment is 1.00 μB per formula unit, which counts the spin outside the spheres too.", "This is the lowest state found from 11 collinear starts. The list's distances and energies, per U, are from rougher runs with fewer k-points, on the structure relaxed from parallel spins. With the two compared states relaxed and with the full k-points, this state lies 7.1 meV per U below parallel spins. The list leaves out further states, from −0.6 up.", "The list's differences are far larger than the final runs', so its states probably have other fillings of the orbitals, and those differences aren't couplings of the spins.", "The ground state's band edges weren't searched for again with spin–orbit coupling, so its gap with that may be too wide."]}}